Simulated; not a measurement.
{"formula": "Ti3Pd2Al3", "space_group": "Pmmm", "property": "altermagnetism and spin splitting", "method": {"name": "r²SCAN", "program": "dft", "known_error": "Its classing of a given order agreed with a second analysis for all 137 antiferromagnets in our tests, so it is as sure as the calculated order and structure."}, "notes": ["The remaining notes are on the crystal's structure and ground state.", "r²SCAN can give a metal moments that are too large, or that the real one lacks, and can choose the wrong order."], "values": {"is_altermagnet": false, "largest_spin_moment_within_a_sphere_μB": 0.86}, "structure": {"cell": {"a": 4.052, "b": 4.097, "c": 7.446}, "sites": [["Ti", "1a", 0, 0, 0], ["Ti", "2s", 0.5, 0, 0.2469], ["Pd", "2r", 0, 0.5, 0.2598], ["Al", "1c", 0, 0, 0.5], ["Al", "1f", 0.5, 0.5, 0], ["Al", "1h", 0.5, 0.5, 0.5]], "relaxed_in": "r²SCAN", "starting_structure": "a calculated one from the Alexandria database"}, "ground_state": {"method": "r²SCAN", "program": "dft", "energy_above_hull_meV_per_atom": 37, "magnetic_order": "antiferromagnetic"}, "notes_on_the_results": {"notes": ["In the calculated order, spins are parallel out to 3.68 Å, and opposed in all of the Ti2–Ti2 pairs at 3.77 Å and in none of the Ti1–Ti1 pairs at 4.05 Å. An element's sites are numbered as they come in the structure. The real crystal's pattern can be another.", "It isn't an altermagnet, since a translation takes one spin's atoms to the other's, which makes the two spins' bands the same at every k-point. None of the orders that were searched is one."]}}